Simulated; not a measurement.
{"formula": "BaNb2O6", "space_group": "Pbam", "property": "point defect", "of": {"defect": "interstitial Nb"}, "method": {"name": "HSE06 supercell at one k-point, with the atoms held where r²SCAN left them after a search in PBEsol, and corrected for its size", "program": "VASP 6.6.1, with our DFT code for the band gap and the permittivities, and pydefect 0.10.1 for the correction", "known_error": "This sort of defect wasn't checked systematically, but donors' levels deeper than 0.1 eV were 0.3 eV from measured ones on average, and anion vacancies' 0.5 eV."}, "notes": ["Charges from +5 to +1 were calculated, in a supercell of 72 atoms whose images lie 9.9 Å apart. There, at one mean-value k-point, away from Γ, VASP relaxed eleven defect structures with PBEsol, and then, with r²SCAN, the best at each charge that the defect held. A relaxation stops, often at its first step in the second functional, once it is predicted to gain under 4 meV more in the first or 8 meV in the second, and that gain is counted. One that runs out of steps may have up to 50 meV left. The size correction (after Kumagai and Oba) uses a static permittivity of 17 to over 200 by axis.", "Each charge's spin was chosen in PBEsol, at a k-point that splits degenerate levels, so a higher one may be the true one. Only its likeliest places were calculated, so a lower one may have been missed. Only the nearest neighbours are listed, so longer bonds may be left out.", "In such a compound of Nb, HSE06's gap may be too wide as well as too narrow, and the levels' depths err with it.", "The remaining notes are on the crystal's structure and ground state.", "A measured crystal that otherwise matches it is reported with a distortion to a lower symmetry, which the calculated one lacks.", "In a wide-gap oxide of Ti, V, Nb, Ta, Mo or W, the gap in r²SCAN is typically 0 to 15% below the measured edge of absorption, by our tests."], "caution": "Some of these results are doubtful; see the notes after them.", "structure": {"cell": {"a": 6.13, "b": 10.47, "c": 3.897}, "sites": [["Ba", "2a", 0, 0, 0], ["Nb", "4h", 0.0447, 0.3483, 0.5], ["O", "4g", 0.0925, 0.3483, 0], ["O", "4h", 0.1136, 0.8048, 0.5], ["O", "4h", 0.1955, 0.5397, 0.5]], "relaxed_in": "r²SCAN", "starting_structure": "a measured one from the Crystallography Open Database"}, "values": {"host_band_gap_eV": 4.08, "stable_charges": [5, 3, 2, 1, 0], "further_charges_may_be_stable": true, "transition_levels": [{"charges": "+5/+3", "above_valence_band_eV": 2.85, "below_conduction_band_eV": 1.23}, {"charges": "+3/+2", "above_valence_band_eV": 3.19, "below_conduction_band_eV": 0.89}, {"charges": "+2/+1", "above_valence_band_eV": 3.58, "below_conduction_band_eV": 0.5}, {"charges": "+1/0", "above_valence_band_eV": null, "below_conduction_band_eV": null}]}, "ground_state": {"method": "r²SCAN", "program": "our DFT code", "energy_above_hull_meV_per_atom": 0, "magnetic_order": "none"}, "notes_on_the_results": {"notes": ["VASP then ran HSE06 on five of the defect's structures and on the perfect cell, with the atoms held. Those are the states that were stable in r²SCAN or might become so, and the hybrid hasn't tested any other charge. The valence-band top is the perfect cell's highest level, moved by r²SCAN's step from its k-point to the true top, and the gap of 4.1 eV is HSE06's by our DFT code.", "As the Fermi level rises through the gap, the defect's charge goes from +5 to +3, then +2, then +1, then 0. (+5/+3) lies 2.85 eV above the valence-band top and 1.23 eV below the conduction-band bottom. It takes more than one electron at once, but there the charge +4 lies 0.01 eV higher, so near that a negative U isn't shown. (+3/+2) lies 3.19 eV above the valence-band top and 0.89 eV below the conduction-band bottom. (+2/+1) lies 3.58 eV above the valence-band top and 0.50 eV below the conduction-band bottom. (+1/0) isn't settled: at a charge of 0, its electron might trap itself in so polar a crystal, and no distortion that would trap it was calculated. It isn't known whether the defect can turn negative.", "Counting from the valence-band top, the study from r²SCAN's energies, in the same gap, has (+5/+3) at 2.86 eV; (+3/+2) at 3.14 eV; (+2/+1) at 3.50 eV; (+1/0) not settled.", "At a charge of +3, it has 6 O at 2.02 to 2.15 Å, and one Ba atom has moved 0.8 Å away from it. At a charge of +2, with one unpaired electron and 62% of the atoms' spin on one Nb, it has 6 O at 2.05 to 2.17 Å. At a charge of +1, it has 6 O at 2.04 to 2.19 Å. At a charge of +5, it has 6 O at 1.95 to 2.12 Å, and one Ba atom has moved 0.9 Å away from it.", "Where Nb has a partly filled d or f shell, its levels are less sure, since its structures and spins are r²SCAN's, and a hybrid too can misplace such a shell. At a charge of +5 the correction for the cell's size is 1.6 eV. It takes the charge as a point, and hasn't been tested here at so high a charge, so what rests on that state is less sure than usual.", "The remaining notes are on the crystal's structure and ground state.", "The crystal's relaxation began in space group P2_1/c with 18 atoms in the primitive cell, and ended within 0.03 Å of the higher symmetry of space group Pbam."]}, "run_times": {"this_property": ["Our DFT code, r²SCAN single point (18 atoms, 36 k-points): 12 s on 4 vCPUs (AMD EPYC).", "Our DFT code, r²SCAN single point (18 atoms, 150 k-points): 9 s on 16 vCPUs (AMD EPYC).", "Our DFT code, HSE06 single point with band energies (18 atoms, 30 k-points, bands at 3 k-points): 81 s on 16 vCPUs (Intel Xeon).", "Our DFT code, r²SCAN single point with band energies (18 atoms, 84 k-points, bands at 4 k-points): 15 s on 4 vCPUs (AMD EPYC).", "Our DFT code, r²SCAN DFPT Γ-point phonons, permittivity and Born charges with their ground state (18 atoms, 36 k-points, 36-point k-mesh for the density and further k-points of its own for the field's response): 37 s on 16 vCPUs (AMD EPYC).", "Our DFT code, r²SCAN DFPT Γ-point phonons with their ground state (18 atoms, 150 k-points): 2.1 min on 16 vCPUs (Intel Xeon).", "pydefect, finite-size charge corrections, 22 runs: 2 to 4 s each on 4 vCPUs, summing to 62 s.", "Its runs, timed or not, include those on the perfect crystal, and the semilocal search for the defect's structures."]}}